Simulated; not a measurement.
{"formula": "C17H17NO4Zn", "space_group": "C2", "property": "refractive index and optical absorption", "method": {"name": "r²SCAN+rVV10 by independent particles, moved to HSE06's gap, without excitons, local fields, phonons or spin–orbit coupling", "program": "dft", "known_error": "In our tests on 54 crystals with direct gaps over 1.2 eV, it missed the refractive index measured below the gap by 3% on average, while Abbe numbers were about a quarter too high, and absorption near the edge was often only half the measured."}, "notes": ["Local fields would lower the index and the absorption most for light polarised perpendicular to its layers. In our tests on four layered semiconductors, that index less the one within the layers was 0.2 to 0.6 too high, so a large birefringence may be half the real one, and a small one many times too small or of the wrong sign.", "Coordinates of k are in the reciprocal axes of the conventional cell.", "The remaining notes are on the crystal's structure and ground state.", "The gap in r²SCAN+rVV10 is typically 20 to 30% too narrow, by our tests."], "structure": {"cell": {"a": 32.761, "b": 6.404, "c": 7.316, "beta": 90.54}, "sites": [["N", "4c", 0.1713, -0.0063, 0.1531], ["H", "4c", -0.0089, 0.7253, 0.2815], ["H", "4c", 0.0201, 0.0431, 0.1388], ["H", "4c", 0.0181, 0.3895, 0.7997], ["H", "4c", 0.0361, 0.064, 0.634], ["H", "4c", 0.038, 0.46, 0.4181], ["H", "4c", 0.072, 0.5922, 0.9595], ["H", "4c", 0.0937, 0.0997, 0.1354], ["H", "4c", 0.1065, 0.9314, 0.6452], ["H", "4c", 0.1123, 0.515, 0.4131], ["H", "4c", 0.1435, 0.4611, 0.9633], ["H", "4c", 0.1456, 0.813, 0.9369], ["H", "4c", 0.1568, 0.1338, 0.1605], ["H", "4c", 0.1623, 0.9002, 0.422], ["H", "4c", 0.17, 0.6964, 0.2669], ["H", "4c", 0.1818, 0.0299, 0.695], ["H", "4c", 0.1941, 0.2114, 0.8677], ["H", "4c", 0.2026, 0.5557, 0.514], ["Zn", "4c", 0.2328, 0.0557, 0.2352], ["C", "4c", 0.0239, 0.7485, 0.279], ["C", "4c", 0.0401, 0.927, 0.1997], ["C", "4c", 0.0494, 0.3346, 0.7994], ["C", "4c", 0.0501, 0.6005, 0.3557], ["C", "4c", 0.0593, 0.1509, 0.7083], ["C", "4c", 0.0821, 0.9585, 0.198], ["C", "4c", 0.0796, 0.4479, 0.8897], ["C", "4c", 0.0921, 0.6313, 0.3529], ["C", "4c", 0.0992, 0.0775, 0.7128], ["C", "4c", 0.1085, 0.8112, 0.2742], ["C", "4c", 0.1196, 0.3744, 0.8926], ["C", "4c", 0.1297, 0.187, 0.8067], ["C", "4c", 0.1541, 0.8453, 0.2847], ["C", "4c", 0.1716, 0.0945, 0.8252], ["C", "4c", 0.1718, 0.9145, 0.9654], ["C", "4c", 0.2106, 0.7873, 0.9394], ["C", "4c", 0.2212, 0.4267, 0.4618], ["O", "4c", 0.207, 0.3258, 0.3283], ["O", "4c", 0.2103, 0.6599, 0.8086], ["O", "4c", 0.2409, 0.8207, 0.0415], ["O", "4c", 0.2451, 0.8898, 0.4597]], "relaxed_in": "r²SCAN+rVV10", "starting_structure": "a measured one from the Crystallography Open Database"}, "values": {"refractive_index_at_long_wavelengths": 1.68, "electronic_permittivity": 2.81, "refractive_index_at_589_nm": 1.71, "refractive_index_at_589_nm_by_polarisation": {"at 16° from c": 1.6, "along b": 1.71, "at 16° from a": 1.8}, "birefringence_at_long_wavelengths": 0.188, "birefringence_at_589_nm": 0.206, "abbe_number": 34, "onset_of_direct_absorption_at_1_per_μm_eV": 5.54, "onset_above_band_gap_eV": 0.39, "onset_of_direct_absorption_at_10_per_μm_eV": 5.92, "direct_absorption_at_589_nm_per_μm": 0, "efficiency_of_an_ideal_solar_cell_0.5_μm_thick_by_direct_absorption_percent": 0.0}, "ground_state": {"method": "r²SCAN+rVV10", "program": "dft", "energy_above_hull_meV_per_atom": 150, "magnetic_order": "none"}, "notes_on_the_results": {"notes": ["Every transition is moved up by 1.24 eV, which makes the least direct gap 5.15 eV, as in HSE06. That is also its band gap.", "The transition across r²SCAN+rVV10's least direct gap, at the zone-boundary point k = (1, 0, 0), is forbidden or nearly so: its Kane energy 2|p|²/m is under 0.01 eV. The first transition at that point whose mean Kane energy is 1 eV or more lies 1.05 eV higher.", "Direct absorption that is under 1 per μm, but can still matter in a thick piece, begins at the least direct gap of 5.15 eV.", "Some polarisation reaches 1 per μm at 5.51 eV, and at 5.79 eV all of them do, a spread of 0.28 eV. The first polarisation lies nearly perpendicular to the bc plane and the last at 5° from c, 89° apart.", "Up to 12 eV, the mean ε₂, smoothed by 0.1 eV, has peaks of 7.1 at 6.5 eV and 1.5 at 8.4 eV.", "The onsets share the error of HSE06's gap. In our tests on crystals other than halides to which it gave 4 to 6 eV, HSE06 missed 14 measured band gaps by 0.4 eV on average, nearly always too narrow, and 28 edges of absorption by as much, either way.", "The remaining notes are on the crystal's structure and ground state.", "Its volume ends 6% smaller than in the measured structure from which it began. The calculation leaves out thermal and zero-point expansion."]}, "run_times": {"this_property": ["HSE06 single point with band energies (80 atoms, 9 k-points, bands at 5 k-points): 52 s on 16 vCPUs (AMD EPYC).", "r²SCAN+rVV10 single point with independent-particle optics (80 atoms, 25 k-points, 315 bands, k·p interpolation between the k-points): 60 s on 16 vCPUs (AMD EPYC).", "r²SCAN+rVV10 single point with independent-particle optics (80 atoms, 25 k-points, 1 k-point for the optics, 119 empty bands): 63 s on 16 vCPUs (AMD EPYC).", "Together these used 47 vCPU-minutes."]}}